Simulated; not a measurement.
{"material": "amorphous Zn₈₀Al₂₀ oxide", "family": "amorphous oxide semiconductors", "design": {"base": "Zn", "second": "Al", "second_percent": 20, "third": null, "third_percent": 0, "fourth": null, "fourth_percent": 0}, "nominal_atomic_percent": {"Al": 9.52, "O": 52.38, "Zn": 38.1}, "method": "One cell of this glass, which learned potentials quenched from the melt and DFT then relaxed. One cell's values scatter about the glass's. Springs kept the hot anions from pairing. So fast a quench leaves more disorder than a real glass has, and the composition may really crystallise or unmix. VASP then calculated the cells in r²SCAN+rVV10 at one k-point, without spin. A cell counts as relaxed if no force is over 0.15 eV/Å. A learned potential proposes how the ions follow a strain or a field, and directions in which it slides are pinned. That can leave one cell's modulus a fifth too high. The moduli are Voigt's averages, an upper bound. Neighbours are counted within 1.32 times the cation's usual distance to its three nearest anions, and their means are over the cations. The mean bond length averages each kind of bond's median. The formation energy is from the elements' crystals and molecules, whose runs had their own cutoff and k-meshes, with no correction. The electrons' responses are plain r²SCAN's. ε∞ is from our DFT code, by perturbation theory on a 3×3×3 mesh, with the cells as VASP had relaxed them. The ions' part of κ is VASP's, with Born charges from a finite field at one k-point. The spectrum is VASP's, of independent electrons on a 3×3×3 mesh, with the empty bands raised by HSE06's shift. Tauc's line is fitted where α is 30,000 to 200,000 per cm, and no gap is given where it ends well below the cells' lowest transitions. The index is at 633 nm, from our DFT code's ε∞, with that spectrum's dispersion.", "check_against_measurements": {"summary": "Against measurements on dense films and bulk glasses of oxides and oxynitrides, this method's mean error, and its root-mean-square error in a change, were: density 1% low and 5% (45 cases); Young's modulus 18% low and 21% (29 cases); index 1% high and 3% (34 cases); dielectric constant κ 3% low and 37% (76 cases); Tauc gap 13% low and 23% (31 cases, and 1 with no value). Over amorphous materials of all sorts, they were 1% high and 2% for 50 bond lengths, and 1% high and 13% for 53 coordination numbers. No formation energy or thermal conductivity was compared. Those cases had ε∞ from VASP's finite field at one k-point, so the index and κ with our DFT code's ε∞ haven't been compared with measurements.", "properties": {"density": {"bar": "met", "least_change_taken_as_resolved": "12%"}, "Young's modulus": {"bar": "missed, with an error in a change of 21% (23% among films), against a bar of 11% and 64% for predicting no change", "least_change_taken_as_resolved": "26%"}, "refractive index": {"bar": "missed, with an error in a change of 4.1% among films, against a bar of 3.5% and 19% for predicting no change", "least_change_taken_as_resolved": "7%"}, "dielectric constant κ": {"bar": "missed, with an error in a change of 37% (45% among films), against a bar of 15% and 90% for predicting no change", "least_change_taken_as_resolved": "57%"}, "mean bond length": {"bar": "missed, with an error in a change of 2.7% among films, against a bar of 2% and 22% for predicting no change", "least_change_taken_as_resolved": "4%"}, "mean coordination number": {"bar": "missed, with an error in a change of 13% (15% among films), against a bar of 10% and 69% for predicting no change", "least_change_taken_as_resolved": "17%"}}}, "atoms_in_the_cell": {"Al": 10, "O": 54, "Zn": 39}, "density_g_per_cm3": 4.72, "youngs_modulus_gpa": 87.196, "mean_coordination": 4.02, "mean_bond_length_angstrom": 1.923, "formation_energy_ev_per_atom": -1.924, "static_dielectric_constant": 10.0, "refractive_index": 1.931, "bulk_modulus_gpa": 91.352, "shear_modulus_gpa": 32.514, "electronic_dielectric_constant": 3.58, "hse06_gap_between_levels_at_gamma_ev": 2.89, "failures": [], "structure_from_the_learned_potential": {"cubic_cell_side_angstrom": 10.919, "positions_angstrom": {"Al": [[10.837, 8.987, 5.149], [2.438, 2.063, 2.758], [5.008, 3.948, 6.221], [7.763, 9.651, 5.521], [1.501, 8.839, 10.321], [8.444, 4.844, 8.089], [5.051, 4.882, 0.82], [9.193, 4.932, 4.894], [4.139, 6.854, 5.785], [4.141, 9.826, 1.329]], "O": [[7.813, 5.987, 4.577], [10.835, 10.718, 5.447], [0.242, 7.429, 9.815], [2.817, 7.823, 9.611], [7.178, 9.465, 3.775], [2.792, 6.18, 4.954], [5.283, 8.47, 1.228], [8.148, 10.139, 0.694], [2.583, 9.477, 0.701], [6.221, 2.675, 6.1], [3.967, 9.795, 3.073], [1.61, 0.527, 3.099], [5.144, 0.29, 7.883], [10.697, 5.795, 4.474], [3.695, 3.245, 7.088], [4.946, 4.186, 4.445], [0.69, 8.175, 6.535], [2.306, 2.459, 1.082], [3.664, 5.106, 1.848], [5.925, 8.911, 9.435], [9.036, 9.486, 8.559], [6.451, 5.302, 1.794], [9.504, 0.968, 2.52], [10.739, 1.98, 7.676], [5.034, 5.83, 10.255], [9.172, 7.065, 2.037], [0.608, 8.528, 3.586], [5.167, 3.142, 0.28], [9.235, 4.438, 6.568], [9.339, 3.634, 3.721], [9.14, 8.573, 5.208], [5.382, 7.145, 4.546], [1.771, 3.4, 3.656], [7.989, 0.349, 6.132], [9.817, 4.535, 9.21], [0.131, 9.347, 0.642], [6.846, 1.669, 2.782], [10.246, 1.14, 10.295], [7.234, 1.227, 9.356], [8.38, 3.622, 0.589], [8.079, 7.195, 10.534], [4.721, 0.348, 0.453], [1.842, 4.732, 9.955], [2.539, 1.777, 9.015], [4.084, 1.682, 3.324], [2.843, 0.012, 6.166], [7.042, 3.958, 8.639], [6.758, 8.72, 6.601], [7.648, 6.393, 7.845], [1.221, 9.883, 8.84], [3.762, 8.169, 6.852], [0.454, 5.342, 1.488], [5.14, 5.657, 6.778], [1.314, 5.219, 7.413]], "Zn": [[2.255, 9.377, 7.136], [8.401, 7.7, 3.628], [5.881, 5.53, 8.626], [7.657, 8.153, 8.638], [5.778, 2.297, 4.289], [10.911, 3.841, 7.461], [3.267, 0.033, 4.384], [0.817, 0.878, 8.961], [8.442, 2.727, 2.324], [8.122, 5.677, 0.936], [8.657, 10.914, 9.738], [9.643, 8.088, 0.316], [5.134, 9.334, 7.464], [10.167, 0.075, 0.983], [2.17, 4.412, 0.9], [6.903, 6.842, 6.08], [10.646, 8.59, 8.211], [5.425, 8.597, 3.357], [6.762, 1.346, 7.354], [0.041, 5.551, 10.459], [6.096, 5.517, 3.622], [9.667, 2.908, 10.232], [6.975, 8.615, 0.358], [3.564, 1.318, 7.342], [5.26, 1.803, 1.709], [1.965, 6.384, 8.81], [0.16, 4.194, 3.105], [1.447, 9.626, 2.276], [1.104, 6.286, 5.811], [3.187, 4.78, 3.713], [10.781, 0.772, 3.873], [3.463, 1.829, 10.647], [9.722, 0.838, 6.648], [6.889, 2.945, 10.255], [5.734, 10.896, 9.725], [2.498, 3.732, 8.456], [0.087, 6.85, 2.761], [7.741, 10.843, 2.503], [4.559, 7.686, 10.31]]}}, "structure_relaxed_by_dft": {"cubic_cell_side_angstrom": 10.903, "positions_angstrom": {"Al": [[10.817, 8.983, 5.146], [2.427, 2.05, 2.761], [5.003, 3.943, 6.201], [7.745, 9.641, 5.507], [1.501, 8.835, 10.307], [8.431, 4.844, 8.08], [5.037, 4.879, 0.814], [9.182, 4.903, 4.887], [4.129, 6.84, 5.774], [4.144, 9.821, 1.329]], "O": [[7.804, 5.955, 4.558], [10.808, 10.71, 5.455], [0.243, 7.428, 9.8], [2.812, 7.817, 9.594], [7.161, 9.443, 3.764], [2.781, 6.186, 4.927], [5.284, 8.464, 1.236], [8.157, 10.102, 0.685], [2.594, 9.471, 0.688], [6.226, 2.682, 6.095], [3.941, 9.776, 3.07], [1.594, 0.523, 3.102], [5.129, 0.296, 7.882], [10.676, 5.775, 4.454], [3.685, 3.245, 7.064], [4.941, 4.165, 4.428], [0.68, 8.158, 6.525], [2.291, 2.449, 1.084], [3.654, 5.114, 1.843], [5.912, 8.898, 9.424], [9.019, 9.499, 8.503], [6.444, 5.283, 1.777], [9.488, 0.957, 2.521], [10.712, 1.984, 7.681], [5.02, 5.82, 10.235], [9.143, 7.055, 2.022], [0.61, 8.513, 3.59], [5.141, 3.141, 0.27], [9.228, 4.438, 6.565], [9.344, 3.577, 3.747], [9.121, 8.561, 5.203], [5.38, 7.121, 4.542], [1.767, 3.385, 3.665], [7.955, 0.358, 6.113], [9.801, 4.539, 9.201], [0.148, 9.324, 0.652], [6.831, 1.655, 2.777], [10.251, 1.136, 10.295], [7.239, 1.228, 9.355], [8.382, 3.608, 0.59], [8.079, 7.178, 10.493], [4.729, 0.355, 0.457], [1.841, 4.733, 9.937], [2.542, 1.78, 9.005], [4.072, 1.674, 3.325], [2.827, 0.007, 6.166], [7.029, 3.951, 8.623], [6.742, 8.707, 6.585], [7.637, 6.391, 7.828], [1.219, 9.869, 8.828], [3.751, 8.154, 6.836], [0.446, 5.336, 1.486], [5.129, 5.647, 6.761], [1.327, 5.215, 7.392]], "Zn": [[2.246, 9.354, 7.14], [8.383, 7.682, 3.623], [5.866, 5.531, 8.604], [7.639, 8.163, 8.595], [5.776, 2.265, 4.296], [10.903, 3.843, 7.454], [3.245, 0.032, 4.385], [0.824, 0.878, 8.948], [8.426, 2.719, 2.328], [8.112, 5.659, 0.909], [8.668, 10.897, 9.728], [9.624, 8.09, 0.324], [5.118, 9.326, 7.447], [10.186, 0.075, 0.999], [2.161, 4.405, 0.897], [6.897, 6.823, 6.06], [10.622, 8.576, 8.199], [5.398, 8.572, 3.357], [6.752, 1.362, 7.363], [0.037, 5.559, 10.441], [6.093, 5.493, 3.607], [9.665, 2.9, 10.204], [6.969, 8.582, 0.349], [3.555, 1.322, 7.322], [5.249, 1.818, 1.713], [1.97, 6.38, 8.783], [0.159, 4.18, 3.096], [1.481, 9.599, 2.288], [1.093, 6.283, 5.792], [3.181, 4.77, 3.708], [10.754, 0.806, 3.891], [3.467, 1.834, 10.634], [9.683, 0.836, 6.66], [6.879, 2.949, 10.247], [5.736, 10.881, 9.713], [2.509, 3.731, 8.449], [0.076, 6.846, 2.752], [7.739, 10.815, 2.492], [4.544, 7.677, 10.307]]}}, "run_times": ["r²SCAN response to a field in our DFT code, 4 runs (103 to 105 atoms): 25 to 29 s each on one H100."]}